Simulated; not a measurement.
{"fragment": "SiH3SiHSiH3", "formula": "Si3H7", "face": "TaSi₂(10-12)", "about": "Part of a network of reactions for the thermal atomic layer deposition of TaSi2 on itself. The slab was cut from the crystal at rev-vdW-DF2's lattice (a = 4.800, c = 6.586 Å), and is 7.6 Å thick, with its lowest 52% of atoms held and Si outermost. In rev-vdW-DF2 it had the lowest surface energy of 24 endings of 6 low-index faces that aren't polar, each in its smallest cell, at chemical potentials midway between those of the film's equilibria with its two neighbouring solids. In rev-vdW-DF2's tests of this slab with Cl, CO and an adatom, a finer k-mesh than the energies' moved an energy of adsorption by up to 0.009 eV (0.6%), a wider cell (where the site was the same) by 0.01 eV (0.7%), and more held layers by 0.06 eV (3.8%), where the percentages are of those energies' mean size.", "method": "Plane-wave PAW DFT. rev-vdW-DF2 made the structures and vibrations, from starts that learned potentials proposed, and r²SCAN+rVV10, optB88-vdW and RPBE are single points on those structures. optB88-vdW is close kin to rev-vdW-DF2, so their agreement shows little, and RPBE has no dispersion, so it binds large fragments too weakly. A star marks what is adsorbed. Each fragment is alone in its cell on a clean face, where a film that grows is crowded and rough. Energies are electronic, with no zero-point energy unless they say so. The slab is Ta27Si60, with its lowest 45 atoms held, in a cell of 1.53 nm² by 25 Å, with a dipole correction. Its k-mesh is 2×2 shifted for structures and 3×3 shifted for energies, which are extrapolated from a Gaussian smearing of 0.2 eV. Each energy had a search for lower electronic states. rev-vdW-DF2's also tested for a magnet, and the other methods have spin only where it found one. Free molecules and solids were relaxed in rev-vdW-DF2 too, in cells and meshes of their own, and each method has one cutoff for them and the slab. Atoms count as bonded within 1.22 times the sum of their covalent radii plus 0.1 Å, and hollows of different stacking aren't told apart. Wavenumbers are with the slab held still, so by the reduced mass the stretch of a bond to one of its atoms is too low, by up to about half where that atom is much the lighter.", "search": "The learned potential PET-MAD relaxed 112 starts, which were made by docking it at random sites. It then tried 64 changes to the lowest. Another learned potential relaxed 144 more starts. DFT relaxed 5 of the proposed structures.", "known_errors": ["Against 9 binding energies of H, O and small molecules on Ru, Rh and Ir, derived from measurements, the mean absolute error was 0.33 eV (29% of the mean size) in rev-vdW-DF2, 0.49 (43%) in r²SCAN+rVV10, 0.33 (29%) in optB88-vdW and 0.29 (25%) in RPBE. In rev-vdW-DF2, all of them were too strong. RPBE's error is mostly that of NH₃ and two alkanes, which it binds too weakly or not at all. In rev-vdW-DF2, 7 differences between them of over 0.2 eV (0.61 on average) were 25% off, and 100% had the right sign. So rev-vdW-DF2 missed our pass mark (0.2 eV and 25%, with differences under 50% off and 85% right in sign). Trends between faces are barely tested. No measured case had a halogen, a precursor or a large ligand, or was on Mo or a compound.", "A random 75 early fragments were searched again, about three times as hard and from another seed. In rev-vdW-DF2 that found a state over 0.1 eV lower (3% of a mean formation energy) in 6 of them, by at most 0.8 eV. The larger ones among them had had about 50 to 65 starts on PET-MAD, where later ones have 112."], "first_starts_that_became_something_else_on_PET-MAD": {"SiH3SiH* + SiH3*": 8, "SiH3SiSiH3* + H*": 4, "SiH3SiHSiH2* + H*": 2, "SiH3Si* + SiH3* + H*": 1, "others": 2}, "formation_energy_eV": {"reaction": "3 SiH4(g) → SiH3SiHSiH3* + 2.5 H2(g)", "rev-vdW-DF2": -1.43, "r²SCAN+rVV10": -1.47, "optB88-vdW": -1.21, "RPBE": -0.2, "range": "1.27 eV, 118% of their mean size (0.26 eV without RPBE)", "signs": "agree"}, "in_rev-vdW-DF2": {"bonded": "Si to 1 Si and 2 Ta; H to 1 Ta; Si to 1 Si and 1 Ta", "bonds_to_the_slab_Å": {"Si1–Ta(s)": [2.72, 2.73], "Si1–Si(s)": [2.8], "H4–Ta(s)": [1.88], "Si5–Si(s)": [2.33], "Si5–Ta(s)": [2.74]}, "own_bonds_Å": {"Si1–H2": 1.51, "Si1–H3": 1.5, "Si1–H4": 1.71, "Si1–Si5": 2.73, "Si5–H6": 1.5, "Si5–Si7": 2.35, "Si7–H8": 1.5, "Si7–H9": 1.5, "Si7–H10": 1.5}, "bader_charge_e": -0.46, "bader_charges_e": {"Si1": 1.45, "Si5": 0.51, "Si7": 1.97}, "work_function_eV": {"clean": 4.94, "with_it": 4.82}, "d_band_centre_of_the_bonded_atoms_when_clean_eV": 0.62, "largest_move_of_a_slab_atom_Å": 0.2, "wavenumbers_cm-1": "57 67 107 127 160 169 220 259 266 435 444 447 478 480 593 616 672 724 826 889 905 912 1103 1511 2032 2073 2098 2108 2130 2141", "poses_and_their_eV_above_it_on_the_structures_mesh": [["Si to 1 Si and 2 Ta; H to 1 Ta; Si to 1 Si and 1 Ta", 0.0], ["Si to 2 Si and 1 Ta; H to 1 Ta (×2); Si to 1 Si and 1 Ta", 0.05], ["Si to 1 Si and 1 Ta; Si to 1 Si and 2 Ta; H to 1 Ta", 0.07]], "structure_Å": "Si1 0.00 0.00 1.30; H2 -1.22 -0.60 1.95; H3 0.86 0.40 2.46; H4 1.02 -1.37 1.17; Si5 -0.18 2.72 1.34; H6 0.98 2.74 2.29; Si7 -2.07 3.41 2.57; H8 -2.34 4.88 2.39; H9 -1.80 3.15 4.02; H10 -3.29 2.66 2.15; Ta(s) -0.19 1.38 -1.04; Ta(s) 1.17 -1.44 -0.70; Si(s) 2.29 0.96 0.00; Si(s) 0.66 4.05 -0.37"}, "doubts": ["Some of these results are doubtful; see the notes after them."], "notes_on_the_results": {"doubts": ["In DFT 1 of its 5 starts didn't stay whole, and the lowest of those became SiH3SiH* + SiH3*, so this minimum may be a high and short-lived one, whose energy is no guide to how strongly the face binds it."]}, "run_times": ["a search for a fragment's poses with the learned potential PET-MAD (97 atoms): 691 s on 16 vCPUs (AMD EPYC).", "relaxations with a learned potential, and not DFT (97 atoms): 11 s on one shared H100.", "rev-vdW-DF2 relaxation of a slab, 6 runs (87 to 97 atoms): 36 to 579 s each on 16 vCPUs (AMD EPYC).", "rev-vdW-DF2 single point on a slab, with a search for lower electronic states, 4 runs (87 to 97 atoms): 24 to 400 s each on 16 vCPUs (AMD EPYC).", "r²SCAN+rVV10 single point on a slab, with a search for lower electronic states, 2 runs (87 to 97 atoms): 135 to 249 s each on 16 vCPUs (AMD EPYC).", "optB88-vdW single point on a slab, with a search for lower electronic states, 2 runs (87 to 97 atoms): 43 to 94 s each on 16 vCPUs (AMD EPYC).", "RPBE single point on a slab, with a search for lower electronic states, 2 runs (87 to 97 atoms): 48 to 94 s each on 16 vCPUs (AMD EPYC).", "rev-vdW-DF2 force constants of an adsorbate by finite differences in the DFT code, 2 runs (97 atoms): 691 to 735 s each on 16 vCPUs (AMD EPYC)."]}